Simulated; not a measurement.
{"conductor": "WSi2 (C11b)", "boundary": "(301)[010] symmetric tilt boundary", "disorientation_deg": 16, "series": ["The resistance of grain boundaries in WSi2 (C11b): symmetric tilt about [010]", "The resistance of grain boundaries in WSi2 (C11b): twins by 180° about the boundary's normal", "The resistance of the (301)[010] symmetric tilt boundary in C11b conductors"], "method": "Landauer transmission at zero bias between two semi-infinite perfect crystals, from plane-wave PAW DFT in our DFT code, in r²SCAN, PBEsol, LAK (the meta-GGA of Lebeda, Aschebrock and Kümmel) and PBEsol+SOC (with spin–orbit coupling), all on one structure. The junction's potential comes from a slab of 194 atoms, with about 25 Å or more of each crystal, k-points that span 38 Å or more, a Gaussian smearing of 0.1 eV and no search for lower electronic states. In r²SCAN, PBEsol and PBEsol+SOC the program then solved that slab again with Fermi–Dirac occupations at 300 K, on k-points that it chose for an error of 1% in the resistance (171 inequivalent ones in r²SCAN, where the table of runs counts the first run's). Each crystal's potential comes from a bulk run of its own. The plane waves fade out smoothly around 330 eV in r²SCAN, 330 eV in PBEsol, 570 eV in LAK and 330 eV in PBEsol+SOC. The conductance per area, G, is averaged over the electrons' energies at 300 K, with the atoms at rest, and is summed over 686 inequivalent k-points in r²SCAN, which the program refined. With G₁ and G₂ the perfect crystals' ballistic conductances, the specific resistance is 1/G − (1/G₁ + 1/G₂)/2, a formula that takes the arriving electrons' directions to be randomised. 1 fΩ m² is 10⁻¹⁵ Ω m². In LAK we left out the program's second self-consistent run, at 300 K and on refined k-points.", "structure_found_by": "The clean boundary is flat, ordered and at 0 K. 854 trials on interatomic potentials, ranked by the learned potential PET-MAD, proposed its forms, at the crystal's own composition. r²SCAN relaxed the best in a periodic bicrystal, whose boundaries are about 13 Å apart, and this is the lowest that ended soundly, or the simplest that ties with it. It was then set between two perfect crystals at r²SCAN's lattice, which were held at the offset of that bicrystal's grains, and r²SCAN relaxed the 19 Å between them again, in a slab with about 7 Å or more of each.", "tests": "On 15 ordered grain boundaries in 11 conductors, 25 Å of each crystal in the slab changed the resistance by at most 0.5%. Relaxing a region about 10 Å thicker around each of those boundaries changed its resistance by at most 2%. As a second code, SIESTA with TBtrans repeated 200 of our smaller ordered boundaries in PBEsol, on the same structures and by the same formula. Of those, 95 had a guest, and 183 were drawn at random. It gave no result on 2 more. Our DFT code's whole resistance differed from SIESTA's by a median 1.3%, and by at most 20%.", "lab_check": "We found no usable measurement of the resistance of a boundary or fault in such a compound. On elemental metals' clean boundaries this method missed its lab check, as in earlier studies, since real polycrystals resisted up to several times as much.", "doubts": ["Some of these results are doubtful; see the notes after them."], "results": {"r²SCAN": {"specific_resistance_fOhm_m2": 12.1, "conductance_per_fOhm_m2": 0.0511, "perfect_crystal's_ballistic_conductance_per_fOhm_m2": 0.134, "percent_of_channels_reflected": 61.7, "program's_estimate_of_the_k_sum's_error_in_the_conductance_percent": 0.7}, "PBEsol": {"specific_resistance_fOhm_m2": 11.8, "conductance_per_fOhm_m2": 0.05302, "perfect_crystal's_ballistic_conductance_per_fOhm_m2": 0.141, "percent_of_channels_reflected": 62.4, "program's_estimate_of_the_k_sum's_error_in_the_conductance_percent": 0.7}, "LAK": {"specific_resistance_fOhm_m2": 12.0, "conductance_per_fOhm_m2": 0.05086, "perfect_crystal's_ballistic_conductance_per_fOhm_m2": 0.13, "percent_of_channels_reflected": 60.9, "program's_estimate_of_the_k_sum's_error_in_the_conductance_percent": 1.0}, "PBEsol+SOC": {"specific_resistance_fOhm_m2": 11.1, "conductance_per_fOhm_m2": 0.05408, "perfect_crystal's_ballistic_conductance_per_fOhm_m2": 0.136, "percent_of_channels_reflected": 60.2, "program's_estimate_of_the_k_sum's_error_in_the_conductance_percent": 0.8}}, "range_across_methods_as_percent_of_their_mean": 8.1, "resistivity_that_one_such_boundary_across_a_line_every_10_nm_would_add_uOhm_cm": {"r²SCAN": 121, "PBEsol": 118, "LAK": 120, "PBEsol+SOC": 111}, "copper_calculated_likewise": {"boundary": "Σ5 (210)[001] symmetric tilt boundary", "specific_resistance_fOhm_m2": {"r²SCAN": 0.142, "PBEsol": 0.14, "LAK": 0.146}, "this_boundary's_over_that": {"r²SCAN": 85, "PBEsol": 84, "LAK": 82}}, "the_boundary": {"about": "In r²SCAN, for the clean boundary in the periodic bicrystal. A bond joins unlike atoms within 3.27 Å. An atom is disturbed if its neighbours lie, as a root mean square, over a tenth of the shortest bond from their places in either grain.", "lattice_constants_A": [3.212, 3.212, 7.804], "energy_J_m2": 1.831, "excess_volume_A3_per_A2": 0.32, "repeat's_area_A2": 37.9, "the_boundary's_plane_is": "no mirror or glide plane", "disturbed_atoms_per_nm2": 50.1, "net_bonds_missing_per_nm2": 13.2, "shortest_distances_A": {"bicrystal": {"Si–Si": 2.22, "Si–W": 2.4, "W–W": 3.01}, "bulk": {"Si–Si": 2.58, "Si–W": 2.61, "W–W": 3.21}}}, "its_electrons": {"method": "r²SCAN", "percent_reflected_at_0.15_eV_below_the_Fermi_level_at_it_and_0.15_eV_above": [59, 61, 66]}, "structure": {"repeat_in_the_plane_A": [[3.2116, 0.0, 0.0], [-1.6058, 11.8152, 0.0]], "lower_crystal": {"fills_the_heights_below_A": 3.788, "vectors_A": [[3.2116, 0.0, 0.0], [1.6058, 11.8152, 0.0], [-1.6058, -4.0839, 1.0606]], "atoms_A": [["W", -0.803, 7.206, 6.44], ["Si", -0.803, 9.795, 6.795], ["Si", -0.803, 12.348, 7.145]]}, "atoms_between_A": [["Si", 0.803, 0.972, 3.956], ["W", 0.803, 3.563, 4.318], ["Si", 0.803, 6.149, 4.675], ["Si", 0.803, 8.702, 5.024], ["W", 0.803, 11.288, 5.375], ["Si", 2.409, 2.065, 5.726], ["Si", 2.409, 4.627, 6.078], ["W", -0.803, 7.206, 6.459], ["Si", -0.803, 9.792, 6.803], ["Si", 0.803, 0.526, 7.132], ["W", 0.803, 3.135, 7.484], ["Si", 0.803, 5.72, 7.86], ["Si", 0.803, 8.267, 8.223], ["W", 0.803, 10.843, 8.542], ["Si", 2.409, 1.617, 8.858], ["Si", 2.409, 4.224, 9.253], ["W", -0.803, 6.772, 9.687], ["Si", -0.803, 9.354, 9.996], ["Si", 0.803, 0.127, 10.345], ["W", 0.803, 2.721, 10.559], ["Si", 0.803, 5.115, 11.068], ["Si", 0.803, 7.9, 11.388], ["W", 0.803, 10.436, 11.647], ["Si", 2.409, 1.414, 11.857], ["Si", -0.803, 6.366, 12.678], ["W", 2.409, 3.826, 12.983], ["Si", -0.803, 10.063, 13.554], ["Si", 2.409, 0.2, 13.716], ["W", 0.803, 7.887, 14.027], ["Si", 0.803, 5.26, 14.434], ["Si", 0.803, 2.62, 14.747], ["W", 0.803, 0.07, 15.496], ["Si", -0.803, 9.338, 15.74], ["Si", -0.803, 6.788, 15.824], ["W", 2.409, 4.194, 16.225], ["Si", 2.409, 1.642, 16.65], ["Si", 0.803, 10.818, 17.103], ["W", 0.803, 8.232, 17.368], ["Si", 0.803, 5.67, 17.657], ["Si", 0.803, 3.135, 18.034], ["W", 0.803, 0.543, 18.476], ["Si", -0.803, 9.74, 18.822], ["Si", -0.803, 7.18, 19.132], ["W", 2.409, 4.621, 19.465], ["Si", 2.409, 2.039, 19.835], ["Si", 0.803, 11.288, 20.204], ["W", 0.803, 8.683, 20.557], ["Si", 0.803, 6.101, 20.898], ["Si", 0.803, 3.555, 21.245], ["W", 0.803, 0.968, 21.616], ["Si", -0.803, 10.19, 21.977], ["Si", -0.803, 7.628, 22.323]], "upper_crystal": {"fills_the_heights_above_A": 22.491, "vectors_A": [[-3.2116, 0.0, 0.0], [-1.6058, -11.8152, 0.0], [1.6058, 4.0839, 1.0606]], "atoms_A": [["W", 2.409, 4.609, 19.487], ["Si", 2.409, 2.021, 19.842], ["Si", 2.409, -0.533, 20.193]]}}, "notes_on_the_results": {"doubts": ["In r²SCAN and PBEsol+SOC: the program didn't reach its target for the k-points.", "In r²SCAN, PBEsol, LAK and PBEsol+SOC: a crystal has few channels. ", "In the transmission's longer slab r²SCAN leaves a force of 0.11 eV/Å on a relaxed atom."]}, "run_times": ["r²SCAN relaxation between two leads, in our DFT code (92 atoms): 11 s on one H200.", "r²SCAN transmission in our DFT code (194 atoms): 347 s on one H200.", "PBEsol transmission in our DFT code (194 atoms): 1,477 s on one H200.", "transmission in our DFT code, with no result as it passed its time limit: 7,204 s on one H200.", "transmission in our DFT code, with no result as it passed its time limit: 36,004 s on 32 vCPUs (AMD EPYC).", "LAK transmission in our DFT code (194 atoms): 173 s on one H200.", "PBEsol+SOC transmission in our DFT code (194 atoms): 6,631 s on one H100."]}